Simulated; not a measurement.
{"formula": "C11H11ClFeSi", "space_group": "Cc", "property": "band gap", "method": {"name": "HSE06, without phonons or spin–orbit coupling, but for the values that name the coupling", "program": "dft", "known_error": "In our tests on crystals of molecules or rare-gas atoms, HSE06's gap was 2 to 4.6 eV narrower than our G₀W₀'s and 3.8 narrower than one measured band gap, though 0.3 above one edge of absorption."}, "notes": ["If this gap lies between the filled and the empty d levels of Fe, HSE06 may overstate it, since in pyrite it sets such levels over 1 eV farther apart than GW does (Zhang and Jiang, 2021, Front. Chem. 9, 747972).", "HSE06's band edges were sought on its k-mesh, at points where the ground state's bands lie at or near their edges, and where its own levels pointed to a narrower gap. So a place that symmetry doesn't fix is usually taken from those bands, and is only rough.", "Coordinates of k are in the reciprocal axes of the conventional cell."], "values": {"band_gap_eV": 5.03, "gap_type": "direct", "valence_top_at": "near k = (0, 0.21, 0)", "conduction_bottom_at": "near k = (0, 0.21, 0)", "least_direct_gap_eV": 5.03, "band_gap_with_spin_orbit_eV": 5.01}, "structure": {"cell": {"a": 13.299, "b": 10.028, "c": 7.707, "beta": 95.12}, "sites": [["Fe", "4a", 0.001, 0.2278, -0.0017], ["Si", "4a", 0.1769, 0.2133, 0.8642], ["C", "4a", 0.0112, 0.0399, 0.911], ["C", "4a", 0.0154, 0.2783, 0.2582], ["C", "4a", 0.0523, 0.1348, 0.7948], ["C", "4a", 0.0645, 0.4089, 0.0338], ["C", "4a", 0.1062, 0.2234, 0.203], ["C", "4a", 0.1387, 0.3029, 0.0612], ["C", "4a", 0.2298, 0.318, 0.6985], ["C", "4a", 0.3814, 0.3173, 0.3184], ["C", "4a", 0.4075, 0.4304, 0.4254], ["C", "4a", 0.4691, 0.2773, 0.2379], ["C", "4a", 0.4895, 0.1073, 0.6539], ["H", "4a", 0.054, 0.0358, 0.485], ["H", "4a", 0.0633, 0.484, 0.933], ["H", "4a", 0.1421, 0.1323, 0.2512], ["H", "4a", 0.2371, 0.2603, 0.58], ["H", "4a", 0.181, 0.4038, 0.6658], ["H", "4a", 0.3045, 0.3553, 0.7451], ["H", "4a", 0.3083, 0.2701, 0.2998], ["H", "4a", 0.3582, 0.4837, 0.5053], ["H", "4a", 0.4245, 0.0444, 0.6649], ["H", "4a", 0.4738, 0.1908, 0.1552], ["H", "4a", 0.4729, 0.2608, 0.8598], ["Cl", "4a", 0.2779, 0.0621, 0.944]], "relaxed_in": "r²SCAN+rVV10", "starting_structure": "a measured one from the Crystallography Open Database"}, "ground_state": {"method": "r²SCAN+rVV10", "program": "dft", "energy_above_hull_meV_per_atom": 192, "band_gap_eV": 3.2, "magnetic_order": "none"}, "notes_on_the_results": {"notes": ["The valence bands are as high at the zone-boundary point k = (1, 0, 0), to within 0.01 eV.", "The conduction bands are as low at Γ, to within 0.01 eV.", "The gap with spin–orbit coupling is HSE06's, less the 0.02 eV that the coupling takes from the gap in r²SCAN on this structure."]}, "run_times": {"this_property": ["HSE06 single point with band energies (50 atoms, 12 k-points, bands at 5 k-points): 23 s on 16 vCPUs (AMD EPYC).", "r²SCAN single point, 2 runs (50 atoms): 5 s (24 k-points) and 13 s (80 k-points) on 16 vCPUs (AMD EPYC).", "r²SCAN single point with band energies, 2 runs (50 atoms, 24 k-points): 16 s (bands at 29 k-points) and 37 s (bands at 65 k-points) on 16 vCPUs.", "r²SCAN+SOC single point with band energies (50 atoms, 24 k-points, with a search for the band edges over many further k-points): 78 s on 16 vCPUs (AMD EPYC).", "Together these used 46 vCPU-minutes.", "Of these, the runs added for a study of the band edges with spin–orbit coupling (methods run: r²SCAN, r²SCAN+SOC) used 40 vCPU-minutes.", "A calculation may also rest on runs that weren't added for it."]}}